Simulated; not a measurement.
{"step": "Al(N(CH3)2)2(CH3O)* → Al(N(CH3)2)(CH3O)* + N(CH3)2*", "face": "Al₃Ta(110)", "about": "Part of a network of reactions for the thermal atomic layer deposition of Al3Ta on itself. The slab was cut from the crystal at rev-vdW-DF2's lattice (a = 3.846, c = 8.550 Å), and is 8.1 Å thick, with its lowest 57% of atoms held and Al outermost. In rev-vdW-DF2 it had the lowest surface energy of 23 endings of 9 low-index faces that aren't polar, each in its smallest cell, at chemical potentials midway between those of the film's equilibria with its two neighbouring solids. In rev-vdW-DF2's tests of this slab with Cl, CO and an adatom, a finer k-mesh than the energies' moved an energy of adsorption by up to 0.01 eV (0.7%), a wider cell (where the site was the same) by 0.01 eV (0.6%), and more held layers by 0.04 eV (2.3%), where the percentages are of those energies' mean size.", "method": "Plane-wave PAW DFT in our DFT code. rev-vdW-DF2 made the structures and vibrations, from starts that learned potentials proposed, and r²SCAN+rVV10, optB88-vdW and RPBE are single points on those structures. optB88-vdW is close kin to rev-vdW-DF2, so their agreement shows little, and RPBE has no dispersion, so it binds large fragments too weakly. A star marks what is adsorbed. Each fragment is alone in its cell on a clean face, where a film that grows is crowded and rough. Energies are electronic, with no zero-point energy unless they say so. The slab is Al66Ta18, with its lowest 48 atoms held, in a cell of 1.40 nm² by 25 Å, with a dipole correction. Its k-mesh is 2×2 shifted for structures and 3×3 for energies, which are extrapolated from a Gaussian smearing of 0.2 eV. Each energy had a search for lower electronic states. rev-vdW-DF2's also tested for a magnet, and the other methods have spin only where it found one. Wavenumbers are with the slab held still, so by the reduced mass the stretch of a bond to one of its atoms is too low, by up to about half where that atom is much the lighter. Reactants and products are each at their lowest found, and apart, from runs that aren't among those timed here. Free molecules and solids were relaxed in rev-vdW-DF2 too, in cells and meshes of their own, and each method has one cutoff for them and the slab. Atoms count as bonded within 1.22 times the sum of their covalent radii plus 0.1 Å, and hollows of different stacking aren't told apart.", "search": "The learned potential PET-MAD began 18 scans and 40 guesses with the bonds half made, and refined the lowest, which it also tried at 24 other places. Another learned potential climbed from 32 copies of the lowest tops. DFT tried 2 of the lowest paths, and a lower one may exist. Moves between sites and conformers are taken to be faster than the step. One calculator jumped between all these structures, which is the likely cause of any warning on its trajectory's energy.", "known_errors": ["Against 15 barriers of small molecules on Ru, Rh, Ir and NiAl, derived from measurements (three are those of functionals that match molecular beams, one of them RPBE), the mean absolute error was 0.41 eV (46% of the mean size) in rev-vdW-DF2, 0.50 (55%) in r²SCAN+rVV10, 0.35 (39%) in optB88-vdW and 0.16 (18%) in RPBE. On average rev-vdW-DF2 put the 7 from the gas 0.56 eV (77%) too low, the 5 splittings on the surface 0.29 eV (31%) too low and the 3 recombinations 0.28 eV (22%) too high. In rev-vdW-DF2, 29 differences between them of over 0.2 eV (0.87 on average) were 58% off, and 86% had the right sign. So rev-vdW-DF2 missed our pass mark (0.2 eV and 25%, with differences under 50% off and 85% right in sign). RPBE met it. Trends between faces are barely tested. No measured case had a halogen, a precursor or a large ligand, or was on Mo or a silicide.", "In all 26 whole reactions that were checked against tabulated enthalpies (of metal halides, carbonyls and RuO₄), all four methods put the way from the gaseous precursor to the film too far uphill, by a mean 1.6 to 1.9 eV a molecule (47% to 57% of the mean size). Their spread doesn't show this error, and how it's shared among the steps is unknown.", "A random 162 steps were searched again on PET-MAD alone, about three times as hard and from another seed. In rev-vdW-DF2 its top was over 0.1 eV lower (about 14% of a typical barrier) in 24, and that much higher in 11. Only 10 of the lower ones were converged saddles that lead to the products, and those were at most 0.5 eV lower.", "As a test of the program alone, VASP made r²SCAN+rVV10 single points on the same structures for 1099 steps of smaller fragments without spin. Its barriers differed from our DFT code's by a mean 0.004 eV (0.6% of their mean size), and by at most 0.03."], "outcome": "The top is a saddle that was converged on DFT's forces, with a negative curvature along its mode. DFT relaxations from its two sides gave the structures before and after it. Those could stop at 0.05 eV/Å, so either may be a shelf and no true minimum.", "top_above_the_reactants_eV": {"rev-vdW-DF2": 0.93, "r²SCAN+rVV10": 1.01, "optB88-vdW": 0.94, "RPBE": 0.8, "range": "0.21 eV, 23% of their mean size (0.08 eV without RPBE)"}, "top_above_the_free_molecule_eV": {"rev-vdW-DF2": -2.49, "r²SCAN+rVV10": -2.66, "optB88-vdW": -2.5, "RPBE": -0.91, "range": "1.75 eV, 82% of their mean size (0.17 eV without RPBE)", "signs": "agree"}, "reaction_energy_eV": {"rev-vdW-DF2": 0.53, "r²SCAN+rVV10": 0.66, "optB88-vdW": 0.58, "RPBE": 0.27, "range": "0.39 eV, 76% of their mean size (0.13 eV without RPBE)", "signs": "agree"}, "rates": {"about": "By transition-state theory, at kT/h over the highest in free energy of the top and the two sides, with no tunnelling, diffusion or count of equivalent paths. Where two fragments meet, a constant is per site, and is to be multiplied by both coverages. The adsorbate's atoms vibrate harmonically on a rigid slab, with imaginary modes and those under 50 cm⁻¹ raised to that, which understates the entropy of what is loosely bound.", "°C": [200, 300, 400], "forward": {"rev-vdW-DF2_zero_point_change_to_the_top_eV": -0.07, "rev-vdW-DF2_prefactor_over_the_top_at_300_°C_per_s": "9.0e+13", "log10_rate_constant_per_s": {"rev-vdW-DF2": [4.7, 6.4, 7.6], "r²SCAN+rVV10": [3.9, 5.7, 7.0], "optB88-vdW": [4.6, 6.3, 7.5], "RPBE": [6.1, 7.5, 8.6], "range": [2.2, 1.8, 1.6], "range_without_RPBE": [0.8, 0.7, 0.6]}}, "backward": {"rev-vdW-DF2_zero_point_change_to_the_top_eV": -0.04, "rev-vdW-DF2_prefactor_over_the_top_at_300_°C_per_s": "5.8e+12", "log10_rate_constant_per_s": {"rev-vdW-DF2": [8.9, 9.6, 10.1], "r²SCAN+rVV10": [9.3, 10.0, 10.4], "optB88-vdW": [9.3, 9.9, 10.4], "RPBE": [7.5, 8.4, 9.1], "range": [1.8, 1.6, 1.3], "range_without_RPBE": [0.4, 0.4, 0.3]}}, "from_the_gas": {"about": "Of an ideal gas that is trapped at every collision, and then either leaves or takes this step, on 15 sites a nm².", "collisions_per_site_and_s_at_10_Pa": [6700.0, 6100.0, 5600.0], "log10_chance_per_collision": {"rev-vdW-DF2": [0.0, 0.0, 0.0], "r²SCAN+rVV10": [0.0, 0.0, 0.0], "optB88-vdW": [0.0, 0.0, 0.0], "RPBE": [0.0, -0.1, -0.7], "range": [0.0, 0.1, 0.7], "range_without_RPBE": [0.0, 0.0, 0.0]}}}, "in_rev-vdW-DF2": {"apart": {"Al(N(CH3)2)2(CH3O)*": "Al to 3 Al and 1 Ta; N to 1 Al (×2); O to 1 Al", "Al(N(CH3)2)(CH3O)*": "Al to 4 Al and 1 Ta; N to 1 Al; O to 1 Al", "N(CH3)2*": "N to 2 Al"}, "along_the_path": {"before": {"eV_against_the_top_on_the_structures_mesh": -0.92, "parting_Al1–N15_Å": 1.98, "bonded": "Al to 3 Al and 1 Ta; N to 1 Al (×2); O to 1 Al"}, "top": {"eV_against_the_top_on_the_structures_mesh": 0.0, "parting_Al1–N15_Å": 2.97, "bonded": "Al to 3 Al and 1 Ta; N to 1 Al (×2); O to 1 Al"}, "after": {"eV_against_the_top_on_the_structures_mesh": -0.42, "parting_Al1–N15_Å": 3.81, "bonded": "Al to 4 Al and 1 Ta; N to 1 Al; N to 2 Al; O to 1 Al"}}, "at_the_top": {"bonds_to_the_slab_Å": {"Al1–Ta(s)": [2.59], "Al1–Al(s)": [2.69, 2.7, 3.01], "N6–Al(s)": [2.15], "N15–Al(s)": [1.88], "O24–Al(s)": [1.95]}, "own_bonds_Å": {"Al1–N6": 1.93, "C2–N6": 1.48, "N6–C7": 1.48, "C11–N15": 1.45, "N15–C16": 1.45, "Al1–O24": 1.82, "C20–O24": 1.43}, "bader_charge_e": "not given, as its basins were doubtful", "work_function_eV": {"clean": 4.01, "with_it": 3.13}, "d_band_centre_of_the_bonded_atoms_when_clean_eV": 0.47, "largest_move_of_a_slab_atom_Å": 0.19, "wavenumbers_cm-1": "146i 56 78 80 89 104 116 121 139 142 173 196 203 206 225 232 243 250 263 275 286 329 388 408 480 500 541 893 935 1021 1022 1043 1066 1075 1098 1107 1130 1133 1148 1151 1209 1221 1380 1384 1400 1405 1411 1415 1418 1422 1429 1434 1440 1441 1449 1455 1459 2722 2836 2840 2863 2886 2893 2918 2929 2943 2948 2955 2968 2987 2989 3013", "structure_Å": "Al1 0.00 0.00 1.30; C2 1.99 1.39 2.90; H3 2.51 2.36 3.00; H4 1.81 1.00 3.92; H5 2.65 0.70 2.35; N6 0.71 1.57 2.17; C7 -0.16 2.47 2.95; H8 -0.33 2.08 3.97; H9 0.29 3.47 3.03; H10 -1.14 2.58 2.45; C11 -2.55 -0.67 2.76; H12 -2.72 0.18 2.07; H13 -3.49 -0.80 3.34; H14 -1.78 -0.38 3.51; N15 -2.20 -1.86 2.02; C16 -2.10 -3.02 2.90; H17 -3.03 -3.18 3.46; H18 -1.28 -2.90 3.64; H19 -1.89 -3.93 2.31; C20 1.49 -2.00 3.08; H21 1.04 -1.53 3.97; H22 2.57 -1.79 3.06; H23 1.34 -3.09 3.13; O24 0.86 -1.49 1.90; Ta(s) -0.47 0.03 -1.25; Al(s) 0.99 -2.17 0.08; Al(s) 0.95 2.25 0.15; Al(s) -1.88 -2.06 0.17"}}, "notes": ["No barrier was sought between the gas and its adsorbed state."], "run_times": ["a search for a fragment's poses with the learned potential PET-MAD (108 atoms): 1,031 s on 16 vCPUs (Intel Xeon).", "a search for a step's saddles with the learned potential PET-MAD (108 atoms): 1,504 s on 16 vCPUs (AMD EPYC).", "rev-vdW-DF2 search for a saddle and its ends in our DFT code, with the learned potential PET-MAD choosing the steps (108 atoms): 843 s on 16 vCPUs (Intel Xeon).", "rev-vdW-DF2 relaxation of a slab in our DFT code (84 atoms): 35 s on 16 vCPUs (AMD EPYC).", "rev-vdW-DF2 single point on a slab in our DFT code, with a search for lower electronic states, 3 runs (84 to 108 atoms): 18 to 275 s each on 16 vCPUs (AMD EPYC).", "r²SCAN+rVV10 single point on a slab in our DFT code, with a search for lower electronic states, 2 runs (84 to 108 atoms): 126 to 540 s each on 16 vCPUs (AMD EPYC, Intel Xeon).", "optB88-vdW single point on a slab in our DFT code, with a search for lower electronic states, 2 runs (84 to 108 atoms): 29 to 72 s each on 16 vCPUs (AMD EPYC, Intel Xeon).", "RPBE single point on a slab in our DFT code, with a search for lower electronic states, 2 runs (84 to 108 atoms): 28 to 82 s each on 16 vCPUs (AMD EPYC, Intel Xeon).", "searches for saddles and their ends with a learned potential, and not DFT (108 atoms): 82 s on one shared H100.", "rev-vdW-DF2 force constants of an adsorbate by finite differences in our DFT code, 4 runs (108 atoms): 573 to 1,771 s each on 16 vCPUs (AMD EPYC, Intel Xeon)."]}